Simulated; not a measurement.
{"formula": "CaMgIn2", "space_group": "P4/mmm", "property": "optical response and colour of a metal", "method": {"name": "r²SCAN", "program": "dft", "known_error": "In our tests on 21 metals, its reflectance near 633 nm missed the measured one by 4 percentage points in the median, but by 19 to 28 in copper, TiN and AuAl₂, and in an earlier test by 38 in VN."}, "notes": ["The spectrum is that of independent particles, without local fields or spin–orbit coupling. The free electrons' damping isn't calculated, but taken as 0.1 eV. The transitions between bands are smeared by 0.1 eV, and their lifetimes, which would smooth peaks and dips, are left out.", "A reflectance is a flat surface's at normal incidence, and the colour is that of its mirror reflection in daylight. They and ε are means over polarisations. The film is free-standing and has that mean ε, and the sunlight is AM1.5G. The sphere is far smaller than the wavelength, and a value for a range is a mean over photon energy. The dip is the lowest clear local minimum from 390 to 750 nm, and its place is only rough.", "The lowest plasmon is taken as the first energy at which ε₁ rises through zero with an ε₂ under 2, or under 5 if that zero is sharp. The strongest peak of energy loss can lie far higher. Over 8 eV ε₁ often grazes zero, so the plasmon can be many eV wide, and another zero could have counted. Its energy hasn't been tested against measurement."], "values": {"unscreened_plasma_energy_of_free_electrons_eV": 6.45, "least_unscreened_plasma_energy_over_polarisations_eV": 4.54, "polarisation_of_plasmon_and_onset": "across c", "lowest_plasmon_eV": 11.32, "interband_onset_eV": null, "reflectance_percent": {"450 nm": 60, "550 nm": 58, "633 nm": 75, "650 nm": 76}, "permittivity_at_633_nm": {"ε1": -13, "ε2": 12}, "dip_in_reflectance": {"wavelength_nm": 510, "reflectance_percent": 53}, "interband_ε2": {"0.5 eV": 48, "0.75 eV": 44, "1 eV": 38, "1.25 eV": 34, "1.5 eV": 20, "2 eV": 11, "3 eV": 13, "5 eV": 3.2}, "plasmonic_quality_−ε1/ε2_at_633_nm": 1.1, "colour_CIELAB": {"L*": 83, "a*": 12, "b*": 2, "C*": 12}, "sunlight_absorbed_by_an_opaque_piece_percent": 27, "daylight_through_a_10_nm_film_percent": 34, "width_of_hyperbolic_range_eV": 0.0, "absorption_of_a_small_sphere_in_water_um2_per_um3": {"400 to 700 nm": 17, "700 to 1350 nm": 2.3}, "mean_interband_ε2_from_800_to_2500_nm": 36}, "structure": {"cell": {"a": 3.659, "c": 7.518}, "sites": [["Ca", "1a", 0, 0, 0], ["Mg", "1b", 0, 0, 0.5], ["In", "2h", 0.5, 0.5, 0.2823]], "relaxed_in": "r²SCAN", "starting_structure": "a calculated one from the Alexandria database"}, "ground_state": {"method": "r²SCAN", "program": "dft", "energy_above_hull_meV_per_atom": 60, "magnetic_order": "none"}, "notes_on_the_results": {"notes": ["The free electrons' plasma energy is 6.45 eV (7.2 across c and 4.5 along c). The plasmon is given for light polarised across c, where the crystal conducts best. With the transitions between bands, the lowest plasmon lies at 11.32 eV, where that polarisation's ε₁ rises through zero and ε₂, with the free electrons' part, is 0.17.", "Up to 8 eV, the mean ε₂ of the transitions between bands has a local peak of 15 at 2.7 eV. For light polarised across c, the ε₂ of the transitions between bands is already over 1 at 0.3 eV, the lowest energy that is looked at, so no onset is given. A clear window, in which it stays under 1 just above the plasmon, is looked for only where the plasmon lies under 5 eV.", "At 633 nm, by axis, ε is −14 + 7.9i across c and −12 + 19i along c. Depending on the polarisation, it reflects 78% across c and 68% along c, a contrast of 11 points by the unrounded values.", "Between 0.5 and 5 eV, a small sphere of it in water absorbs with its most prominent peak at 2.24 eV, where its cross-section for each volume is 22 μm² per μm³ and ε is −5.7 + 9.0i for the polarisation that absorbs most. By 5 eV that cross-section has risen further, to 126. The sphere's plasmon needs ε₁ near −3.5 and a small ε₂.", "From 0.69 eV to 1.28 eV, ε₁ is negative for one polarisation and positive for another. But to count as hyperbolic it has to be larger in size than ε₂ in both, and no such range is 0.05 eV wide. Within that stretch it comes nearest at 1.08 eV, where ε is −58 + 39i across c and 18 + 41i along c."]}, "run_times": {"this_property": ["r²SCAN single point with independent-particle optics (4 atoms, 576 k-points, 60 bands, k·p interpolation between the k-points): 50 s on 4 vCPUs (Intel Xeon)."]}}